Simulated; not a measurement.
{"formula": "SrNF", "space_group": "C2/m", "property": "relaxed structure and formation energy", "method": {"name": "r²SCAN", "program": "dft", "known_error": "On oxides and halides in our tests, it missed measured formation enthalpies by 0.07 eV per atom and volumes by 1% on average. Its competing phases and elements may have used any of our builds. Put on one zero, their energies agreed within 0.13 meV per atom in nine of ten, but about one magnetic run in fifty ended in another state."}, "notes": ["A learned potential took the relaxation's first steps, and DFT finished it. No distortion of lower symmetry was looked for, except any that an order of spins or orbitals brings, so the crystal may be unstable against one.", "The hull is built from a list of measured and predicted phases of these elements, in the same method. Most of those were relaxed by a learned potential and then loosely by DFT, which in a few left the potential's cell as it was.", "The formation energy is relative to fcc Sr (ferromagnetic in r²SCAN, unlike the real metal; the moments lower that metal by about 8 meV per Sr atom), N₂ molecules and F₂ molecules.", "Our list of phases has no other structure of this formula, so none was compared.", "Its gap is called direct or indirect in the zone of the magnetic cell, which is twice as large as the crystal's primitive cell and folds its bands.", "r²SCAN can choose the wrong magnetic order, or give one to a crystal that really has none."], "caution": "Some of these results are doubtful; see the notes after them.", "values": {"formation_energy_eV_per_atom": -2.418, "energy_above_hull_meV_per_atom": 30, "cohesive_energy_eV_per_atom": 4.91, "band_gap_eV": 0.96, "gap_is_direct": false, "least_direct_gap_eV": 1.26, "density_g_per_cm3": 4.21, "volume_Å3_per_atom": 15.87, "magnetic_order": "antiferromagnetic", "kind_of_order_is_decided_in_this_method": true, "net_moment_μB_per_formula_unit": 0.0, "dimensions_of_bonding": 3, "is_polar": false, "nearest_neighbours_Å": {"N–N": 1.26, "Sr–F": 2.47}, "neighbours": {"Sr": "4 F (2 at 2.47, 1 at 2.51 and 1 at 2.55 Å) and 5 N (1 at 2.52, 2 at 2.75 and 2 at 2.88 Å)", "N": "1 N at 1.26 Å and 5 Sr (1 at 2.52, 2 at 2.75 and 2 at 2.88 Å)", "F": "4 Sr (2 at 2.47, 1 at 2.51 and 1 at 2.55 Å)"}, "shortest_distances_of_other_pairs_Å": {"Sr–Sr": 3.77}, "lowest_mixture_of_other_formulas": [{"formula": "SrF2", "space_group": "Fm-3m", "share_of_atoms": 0.5, "formation_energy_eV_per_atom": -4.24, "structure_is_from": "the Materials Project"}, {"formula": "SrN2", "space_group": "I4/mmm", "share_of_atoms": 0.5, "formation_energy_eV_per_atom": -0.654, "structure_is_from": "the Materials Project"}], "energy_above_that_mixture_meV_per_atom": 30}, "structure": {"cell": {"a": 7.047, "b": 3.99, "c": 6.81, "beta": 95.92}, "sites": [["Sr", "4i", 0.1463, 0, 0.2476], ["N", "4i", 0.4333, 0, 0.0546], ["F", "4i", 0.179, 0, 0.618]], "relaxed_in": "r²SCAN", "before_relaxation": {"source": "a calculated one from the Alexandria database", "space_group": "C2/m", "cell": {"a": 6.994, "b": 4.034, "c": 6.944, "beta": 95.78}, "sites": [["Sr", "4i", 0.1482, 0, 0.2467], ["N", "4i", 0.4318, 0, 0.0521], ["F", "4i", 0.1813, 0, 0.6175]]}}, "notes_on_the_results": {"notes": ["Through its 5 N and 4 F, Sr shares faces with 3 Sr, and edges with 11 Sr.", "Where a spin is spread over several atoms, as here, the gap in r²SCAN was typically about half of HSE06's in our tests."]}, "run_times": {"relaxation_and_ground_state": ["The learned potential PET-MAD, first guess at the structure, which DFT may not use (6 atoms): 18 s on 4 vCPUs (Intel Xeon).", "r²SCAN single point, 7 runs (6 atoms): from 7 s (360 k-points, light settings) to 18 s (1,029 k-points) on 4 vCPUs (AMD EPYC), summing to 82 s.", "r²SCAN single point, 7 runs (12 atoms, spin-polarised): from 7 s (192 k-points, light settings) to 9 s (192 k-points) on 16 vCPUs (AMD EPYC), summing to 58 s.", "r²SCAN relaxation, 3 runs (6 steps): from 7 s (6 atoms, 384 k-points) to 14 s (12 atoms, 120 k-points, spin-polarised) on 16 vCPUs (AMD EPYC), summing to 29 s.", "r²SCAN single point with band energies, 3 runs (12 atoms, 192 k-points, spin-polarised): from 5 s (bands at 15 k-points) to 20 s (bands at 204 k-points) on 16 vCPUs (AMD EPYC), summing to 37 s.", "Together these used 40 vCPU-minutes."]}}